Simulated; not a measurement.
{"property": "capture of carriers at a defect's level", "host": "monoclinic HfO₂", "formula": "HfO2", "space_group": "P2_1/c", "defect": "Nb on a site of Hf next to S on a site of O", "symbol": "Nb_Hf–S_O", "level": "(0/-1)", "lies_on": "site 2 of O's 2 kinds (3 Hf at a mean 2.08 Å in the crystal)", "series": ["Capture at the levels of Nb_Hf–S_O in monoclinic HfO₂", "Capture at the (0/-1) level of Nb_Hf in monoclinic HfO₂, alone and with a neighbouring defect", "Capture at the (0/-1) level of S_O in monoclinic HfO₂, alone and with a neighbouring defect"], "method": "Every value is calculated by DFT, and not measured, in our plane-wave PAW DFT code. Each is under its method's name: the screened hybrid HSE06; DD-r²SCAN, which is r²SCAN with a share of 1/ε∞ = 0.22 of unscreened exact exchange; the middle-range hybrid HISS; or plain r²SCAN, whose gap is too narrow. The cell has 144 sites, on r²SCAN's lattice, with one mean-value k-point and smooth cutoffs centred on 510 eV (HSE06 and HISS) and 540 eV (DD-r²SCAN and r²SCAN). Each charge's start came from a search of many sites, shapes and spins in r²SCAN and HSE06, on an earlier build. HSE06 relaxed those starts. To find two states that a downhill path joins, one charge's structure is then given the other charge and relaxed. Each method relaxed both states at those spins, and followed each along the line through the minima, with closed shells kept unpolarised. Lower electronic states were searched for at both minima's structures, and not at the other points. The points take a looser SCF tolerance than the default, which moved a test's energy by under 0.2 meV. Where the carrier leaves its orbital on the defect, the difference of the two curves is extended as a straight line. Levels have Kumagai and Oba's correction (Phys. Rev. B 89, 195205), and count from that method's own band edges. The ions beyond the cell are added, as a second vibration that a point charge displaces, to the relaxation energies, Huang–Rhys factors, light, barriers and cross-sections. Cross-sections follow Alkauskas, Yan and Van de Walle (Phys. Rev. B 90, 075202), on each method's anharmonic curves. All take HSE06's electron–phonon coupling with the bands within 26 meV of the edge, uncorrected for the cell's charge, and a point charge's Sommerfeld factor at HSE06's harmonic mean mass. That analysis is by our own code. There is no spin–orbit coupling, dispersion term, vibrational entropy or narrowing of the gap by vibrations.", "lab_check": {"result": "This kind missed most of the marks that were set before it was compared with measurements. Only its levels passed. The figures are HSE06's, mostly for Si, Ge and GaN, and no gate oxide or silicon nitride was checked.", "levels": "Passed in HSE06 and DD-r²SCAN, and missed in the other two. 55 of 57 were found, and missed by 0.13 eV on average (10% of the gap), and by up to 0.67. DD-r²SCAN's missed by 0.13, HISS's by 0.18 and r²SCAN's by 0.28. Differences within a host missed by 0.14 eV, which is 90% of their mean size, though those over 0.2 eV had the right sign in 93% of pairs. The only three in oxides (Ga₂O₃ and ZnO) were all about 0.4 eV too shallow (34 to 71% of their depth). HSE06's gaps of GaN and AlN are 8% too narrow, and the other hybrids' 5 to 16% too wide. Oxides' gaps may be further off.", "relaxation_energies": "Missed. 20 were too large by 0.17 eV on average (53% of the measured mean), as an offset and not a factor, and the other hybrids' were larger still. In GaN about 0.07 eV of that comes from how the measured ones are defined. Changes within a host were good to 28%, and those over 0.1 eV had the right sign in 96% of pairs. Ten phonon energies were 37% too low, largely as they leave out the ions beyond the cell.", "light": "Missed. All 16 energies were too low, by 0.45 eV on average (17%; DD-r²SCAN's missed by 12% and HISS's by 11%) and by up to 1.3 in ZnO, though changes over 0.2 eV within a host all had the right sign. Ten widths in GaN were within 11% on average, but their order was unreliable.", "cross_sections": "Missed badly. 30 of 44 got a value. The 16 that release under three times their relaxation energy were off by a median factor of 10, and by up to 10⁵. The other 14 were off by a median factor of about 6,000, and by up to 10¹⁰ or more, nearly all too low, as were all 7 at attractive centres.", "barriers": "Missed. The cross-sections' own had a value for only 11, which missed by 0.02 eV on average, or as much as their size. Of the 16 classical barriers on the curves, 8 were under 0.1 eV, and the rest were 0.12 to 2.3 eV. So a high barrier or a small cross-section here doesn't show that the real capture is slow."}, "known_error": "A random sample, of 69 levels of 25 defects, was repeated in HSE06 in a cell about twice as large, at one k-point. In gaps over 2 eV the levels moved by 0.3% of the gap on average, the relaxation energies by 1.5% of their mean and the barriers by 5% of theirs. In narrower gaps those were 1.3%, 7% and 27%, the last mostly in a few cases. Cross-sections typically moved under twofold, but at worst by over 10⁵ (in Ge). By the later, fuller set of those repeats, about one in nine distances between the minima, and one in seven Huang–Rhys factors, moved by 10% or more. Searching 26 crossings in all coordinates changed their barriers by about 20% of their mean, and lowered 5 by over 0.1 eV. In a small cell, VASP's HSE06 repeated 172 sums of the two relaxation energies to 0.3% of their mean in the wider gaps, and to 0.5% in the narrower. In one more it ended in another electronic state, and was 55% higher. A barrier that rests on an extended curve is rough. Searching 61 defects again, with three times the random moves, found a lower state at 7 of their 183 stable charges (4%).", "definitions": "Q is the mass-weighted distance along the straight line from the higher charge's minimum (x = 0) to the lower's (x = 1). A charge's relaxation energy is its energy at the other's structure above its own minimum. Its phonon energy is from the cell's curvature along Q about that minimum, and its Huang–Rhys factor counts the phonons in its relaxation. A barrier on the curves is the least classical energy at which the two states meet, with the carrier at its band's edge. Tunnelling or a crossing off the line can make a real activation energy far lower, and a repulsive centre's field adds to it. Marcus's is (released − λ)²/4λ, for the mean relaxation energy λ, where the two are within twofold. A capture is inverted if it releases more than the final charge's relaxation energy. Light's energies are vertical ones, between the level and that band's edge. They're given where they lie in the gap and both charges keep the carrier on the defect, and don't show that it glows. A width is at half height, for a Gaussian. It takes one vibration along the line for all those in the cell, and so is narrower than they would give wherever soft and stiff ones both take part. A cross-section is for direct capture by many phonons alone, into one final structure, and is the coefficient over √(3kT/m), with the density-of-states mass. It leaves out capture through excited or hydrogen-like states, other vibrations, Auger capture and light, so a real one can be far larger. The carrier is taken to be in its band, though many oxides trap holes by themselves. A host's atom between the sites, with an empty site beside it, has sometimes just swung aside by about 1 Å, with its bonds whole. A small v is a vacancy.", "notes_with_values_in_HSE06_unless_they_name_another_method": ["In this host HSE06 traps a hole with no defect, about 0.11 eV from its band's edge. So a defect binds one only by as much as its level is deeper than that."], "band_gap_eV": {"HSE06": 5.72, "DD-r²SCAN": 6.58, "HISS": 6.58, "r²SCAN": 4.59}, "level_above_valence_band_eV": {"HSE06": 4.29, "DD-r²SCAN": 4.65, "HISS": 4.82, "r²SCAN": 3.52}, "distance_between_the_minima_u½Å": {"HSE06": 1.29, "DD-r²SCAN": 1.3, "HISS": 1.3, "r²SCAN": 1.24}, "longest_move_of_an_atom_Å": {"HSE06": 0.09, "DD-r²SCAN": 0.1, "HISS": 0.1, "r²SCAN": 0.09}, "part_of_each_relaxation_energy_from_ions_beyond_the_cell_eV": 0.28, "states": [{"charge": 0, "net_spin_μB": 1, "structure_in_HSE06": "One S lies 0.68 Å from a 3-fold site of O, with 1 Nb at 2.31 Å, 3 Hf at 2.38 to 3.07 Å and 8 O at 2.66 to 3.03 Å. One Nb lies on a 7-fold site of Hf, with 6 O at 2.09 to 2.22 Å and 1 S at 2.31 Å. Those two atoms are 2.31 Å apart. Only an atom's twelve nearest neighbours are counted, and others may be as near as the last.", "relaxation_energy_eV": {"HSE06": 0.77, "DD-r²SCAN": 0.81, "HISS": 0.85, "r²SCAN": 0.71}, "phonon_energy_meV": {"HSE06": 51, "DD-r²SCAN": 52, "HISS": 54, "r²SCAN": 49}, "Huang_Rhys_factor": {"HSE06": 13.0, "DD-r²SCAN": 14.0, "HISS": 14.0, "r²SCAN": 12.0}}, {"charge": -1, "net_spin_μB": 2, "structure_in_HSE06": "One S lies 0.71 Å from a 3-fold site of O, with 1 Nb at 2.34 Å, 3 Hf at 2.37 to 3.04 Å and 8 O at 2.68 to 3.01 Å. One Nb lies on a 7-fold site of Hf, with 6 O at 2.15 to 2.25 Å and 1 S at 2.34 Å. Those two atoms are 2.34 Å apart. Only an atom's twelve nearest neighbours are counted, and others may be as near as the last.", "relaxation_energy_eV": {"HSE06": 0.76, "DD-r²SCAN": 0.8, "HISS": 0.84, "r²SCAN": 0.68}, "phonon_energy_meV": {"HSE06": 49, "DD-r²SCAN": 50, "HISS": 52, "r²SCAN": 47}, "Huang_Rhys_factor": {"HSE06": 13.0, "DD-r²SCAN": 14.0, "HISS": 14.0, "r²SCAN": 12.0}}], "electron_capture": {"reaction": "Nb_Hf–S_O(0) + e⁻ → Nb_Hf–S_O(-1)", "centre": "neutral", "energy_released_eV": {"HSE06": 1.43, "DD-r²SCAN": 1.93, "HISS": 1.76, "r²SCAN": 1.06}, "barrier_on_the_curves_eV": {"r²SCAN": 0.06}, "Marcus's_barrier_eV": {"HSE06": 0.15, "DD-r²SCAN": 0.4, "HISS": 0.25, "r²SCAN": 0.05}, "emitted_light_eV": {"HSE06": 0.68, "DD-r²SCAN": 1.14, "HISS": 0.92, "r²SCAN": 0.38}, "its_width_at_0_K_eV": {"HSE06": 0.5, "DD-r²SCAN": 0.52, "HISS": 0.54}, "absorbed_light_that_frees_the_carrier_eV": {"HSE06": 2.21, "DD-r²SCAN": 2.74, "HISS": 2.6, "r²SCAN": 1.77}, "direct_multiphonon_cross_section_at_300_K_cm²": {"HSE06": 4.2e-18, "DD-r²SCAN": 3.5e-20, "HISS": 6.1e-19, "r²SCAN": 3.2e-17}, "its_range_among_the_hybrids_in_decades": 2.1, "in_HSE06": {"coupling_eV_per_u½Å": 0.0045, "coupling_taken_at": "Nb_Hf–S_O(-1)", "Sommerfeld_factor_at_300_K": 1.0, "coefficient_at_300_K_cm³_per_s": 4e-11, "cross_section_cm²": {"150 K": 4e-18, "450 K": 5.7e-18}, "its_activation_energy_near_300_K_eV": 0.01}}, "hole_capture": {"reaction": "Nb_Hf–S_O(-1) + h⁺ → Nb_Hf–S_O(0)", "centre": "attractive", "energy_released_eV": {"HSE06": 4.29, "DD-r²SCAN": 4.65, "HISS": 4.82, "r²SCAN": 3.52}, "barrier_rests_on_an_extended_curve_in": "HSE06, DD-r²SCAN, HISS and r²SCAN", "barrier_on_the_curves_eV": {"HSE06": "over 2.5", "DD-r²SCAN": "over 2.5", "HISS": "over 2.5", "r²SCAN": "over 2.5"}, "Marcus's_barrier_eV": {"HSE06": "over 2.5", "DD-r²SCAN": "over 2.5", "HISS": "over 2.5", "r²SCAN": "over 2.5"}, "emitted_light_eV": {"HSE06": 3.51, "DD-r²SCAN": 3.84, "HISS": 3.97, "r²SCAN": 2.81}, "its_width_at_0_K_eV": {"HSE06": 0.51, "DD-r²SCAN": 0.53, "HISS": 0.54, "r²SCAN": 0.49}, "absorbed_light_that_frees_the_carrier_eV": {"HSE06": 5.04, "DD-r²SCAN": 5.44, "HISS": 5.66, "r²SCAN": 4.2}, "doubts_on_the_cross_section": "In HSE06 the capture releases over three times its relaxation energy, where one vibration gives far too little, and other routes usually take over. The coupling along the line is very weak, as it is where symmetry forbids it, so other vibrations, or a band just past the edge, may carry the capture. An attractive centre often captures much faster through its hydrogen-like states.", "direct_multiphonon_cross_section_at_300_K_cm²": {"HSE06": "under 1e-24", "DD-r²SCAN": "under 1e-24", "HISS": "under 1e-24", "r²SCAN": "under 1e-24"}, "in_HSE06": {"coupling_eV_per_u½Å": 0.0036, "coupling_taken_at": "Nb_Hf–S_O(0)", "Sommerfeld_factor_at_300_K": 15.0}}, "agreement_between_methods": {"the_level_lies": {"in the gap's upper half": "HSE06, DD-r²SCAN, HISS and r²SCAN"}, "the_lower_barrier_on_the_curves_is": {"the electron's": "HSE06, DD-r²SCAN, HISS and r²SCAN"}, "the_electron's_capture_is": {"inverted": "HSE06, DD-r²SCAN, HISS and r²SCAN"}, "the_hole's_capture_is": {"inverted": "HSE06, DD-r²SCAN, HISS and r²SCAN"}, "range_of_λ_among_the_hybrids_as_percent_of_its_mean": 10}, "atoms_in_HSE06": {"orbital_that_takes_the_carrier": "By Löwdin's projections at x = 0.5 and one k-point, which can make like atoms differ, it has 73% on Nb1 (mostly d), and 1% on the half of the atoms that is furthest from the defect.", "bonds_and_near_distances_that_change_most_Å_from_0_to_-1": ["Hf3–O5 2.332 → 2.233", "O5–Nb1 2.144 → 2.237", "O3–Nb1 2.105 → 2.190", "O1–Nb1 2.088 → 2.155", "O4–Nb1 2.108 → 2.170", "O2–Nb1 2.102 → 2.154"], "columns": "atom | place at x = 0, in Å from the defect's middle | move to x = 1, in Å | moments at x = 0 and 1, in μB | Bader charges likewise", "nearest_atoms": ["S1 | 1.07 -0.42 -0.13 | 0.02 0.01 -0.02 | 0.04 0.07 | -1.10 -1.15", "Nb1 | -1.07 0.42 0.13 | -0.01 -0.01 0.02 | 0.73 1.42 | 2.45 2.04", "O1 | 0.11 2.03 -0.49 | 0.02 0.04 0.00 | 0.03 0.04 | -1.32 -1.33", "O2 | -0.22 0.90 1.99 | 0.02 0.02 0.05 | 0.00 0.02 | -1.34 -1.34", "O3 | -2.07 1.34 -1.48 | -0.04 0.04 -0.04 | 0.02 0.05 | -1.37 -1.40", "O4 | -2.56 1.47 1.18 | -0.06 0.03 0.04 | 0.04 0.05 | -1.38 -1.40", "O5 | -1.56 -1.12 -1.28 | 0.00 -0.08 -0.05 | 0.02 0.04 | -1.38 -1.39", "O6 | -1.96 -1.22 1.33 | -0.03 -0.05 0.01 | 0.02 0.03 | -1.39 -1.40", "Hf1 | 2.18 -2.52 -0.39 | -0.01 0.01 0.00 | 0.01 0.02 | 2.67 2.65", "Hf2 | 1.60 -0.10 2.33 | -0.01 0.01 -0.01 | 0.00 0.02 | 2.71 2.69", "O7 | 3.15 -1.30 1.35 | 0.02 0.00 0.00 | 0.00 0.00 | -1.41 -1.41", "O8 | 1.45 -1.90 -2.41 | 0.01 -0.02 -0.02 | 0.00 0.00 | -1.36 -1.36", "Hf3 | -0.39 -2.74 -2.49 | -0.01 0.02 0.01 | 0.00 0.01 | 2.77 2.77"]}, "curves_in_HSE06": {"columns": "x | Q in u½Å | the cell's energy in eV above its own minimum, of Nb_Hf–S_O(0) | of Nb_Hf–S_O(-1). Brackets mark a point that the curve leaves out, as one charge's electrons are changing their state there or before it, and a dash one that wasn't obtained.", "points": ["-2.17 | -2.79 | 2.606 | –", "-1.61 | -2.07 | 1.409 | (2.908)", "-1.07 | -1.38 | 0.608 | 2.009", "-0.53 | -0.68 | 0.145 | 1.102", "0.00 | 0.00 | 0.000 | 0.471", "0.25 | 0.32 | 0.032 | 0.264", "0.50 | 0.64 | 0.125 | 0.117", "0.75 | 0.96 | 0.278 | 0.029", "1.00 | 1.29 | 0.490 | 0.000", "1.55 | 1.99 | 1.147 | 0.138", "2.14 | 2.75 | 2.149 | 0.597", "2.75 | 3.54 | 3.480 | 1.397", "3.39 | 4.36 | (5.207) | 2.598"]}, "host_crystal": {"primitive_cell_Å": ["5.1136 0.0000 -0.0068", "0.0000 5.1816 0.0000", "-0.8647 0.0000 5.2237"], "supercell_matrix": [[-1, 2, -1], [1, 2, 1], [2, -1, -1]], "nearest_image_Å": 12.4, "means_over_directions_in_r²SCAN": {"optical_permittivity": 4.55, "static_permittivity": 17.6, "mean_longitudinal_optical_phonon_meV": 83}, "masses_of_one_band_and_valley_in_HSE06": {"electron": {"density_of_states": 1.6, "harmonic_mean": 1.3}, "hole": {"density_of_states": 3.1, "harmonic_mean": 2.7}}}, "run_times": ["HSE06 relaxation and search for lower electronic states in our DFT code, 3 runs (144 atoms): 53 to 70 s each on one H100.", "HSE06 in our DFT code: both charges' relaxations, the points of both curves, and the searches for lower electronic states (144 atoms): 375 s on one H100.", "HSE06 relaxation of the perfect supercell, and band edges in the primitive cell, in our DFT code (144 atoms): 19 s on one H200.", "HSE06 electron–phonon couplings with the band edges in our DFT code (144 atoms): 236 s on one H100.", "DD-r²SCAN in our DFT code: both charges' relaxations, the points of both curves, and the searches for lower electronic states (144 atoms): 531 s on one H100.", "DD-r²SCAN relaxation of the perfect supercell, and band edges in the primitive cell, in our DFT code (144 atoms): 17 s on one H200.", "HISS in our DFT code: both charges' relaxations, the points of both curves, and the searches for lower electronic states (144 atoms): 449 s on one H100.", "HISS relaxation of the perfect supercell, and band edges in the primitive cell, in our DFT code (144 atoms): 49 s on one H200.", "r²SCAN in our DFT code: both charges' relaxations, the points of both curves, and the searches for lower electronic states (144 atoms): 1,848 s on 32 vCPUs (AMD EPYC 9755).", "r²SCAN relaxation of the perfect supercell, and band edges in the primitive cell, in our DFT code (144 atoms): 20 s on 32 vCPUs (AMD EPYC)."]}